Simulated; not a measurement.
{"formula": "K3TeCl", "space_group": "P2_1/m", "property": "electric field gradients and quadrupole couplings", "method": {"name": "r²SCAN+rVV10", "program": "dft", "known_error": "In our tests on 74 crystals, 83 quadrupole couplings of various elements lay typically 10% from the measured ones, and within 25% four times in five, though small ones can be far off."}, "notes": ["The gradients are for atoms at rest. Vzz is the tensor's principal value of largest size. A coupling is the size of eQVzz/h, for the isotope's tabulated quadrupole moment Q (Stone, IAEA, INDC(NDS)-0833, 2021). A site's number counts its element's sites in the structure's order.", "Spin–orbit coupling is left out, which can move the gradients at and beside Te. In our tests it moved some heavy elements' by next to nothing, and Bi's in Bi₂Se₃ by over half.", "The remaining notes are on the crystal's structure and ground state.", "The gap in r²SCAN+rVV10 is typically 20 to 30% too narrow, by our tests."], "caution": "Some of these results are doubtful; see the notes after them.", "values": {"sites": {"K1": {"Vzz_1e21_V_per_m2": 2.14, "asymmetry": 0.16, "isotope": "39K", "quadrupole_coupling_size_MHz": 3.12, "highest_NQR_line_MHz": 1.57}, "K2": {"Vzz_1e21_V_per_m2": -2.27, "asymmetry": 0.46, "isotope": "39K", "quadrupole_coupling_size_MHz": 3.3, "highest_NQR_line_MHz": 1.71}, "K3": {"Vzz_1e21_V_per_m2": 1.66, "asymmetry": 0.07, "isotope": "39K", "quadrupole_coupling_size_MHz": 2.41, "highest_NQR_line_MHz": 1.21}, "Te": {"Vzz_1e21_V_per_m2": -7.63, "asymmetry": 0.67}, "Cl": {"Vzz_1e21_V_per_m2": 1.61, "asymmetry": 0.82, "Vzz_axis": "along b", "isotope": "35Cl", "quadrupole_coupling_size_MHz": 3.18, "highest_NQR_line_MHz": 1.76}}}, "structure": {"cell": {"a": 8.885, "b": 4.814, "c": 9.162, "beta": 97.31}, "sites": [["K", "2e", 0.0945, 0.25, 0.3187], ["K", "2e", 0.3187, 0.25, 0.9633], ["K", "2e", 0.6215, 0.25, 0.384], ["Te", "2e", 0.6433, 0.25, 0.7724], ["Cl", "2e", 0.1398, 0.25, 0.6575]], "relaxed_in": "r²SCAN+rVV10", "starting_structure": "a calculated one from the Alexandria database"}, "ground_state": {"method": "r²SCAN+rVV10", "program": "dft", "energy_above_hull_meV_per_atom": 56, "magnetic_order": "none"}, "notes_on_the_results": {"notes": ["By Löwdin's projections, Cl's p orbital along the axis of Vzz holds 1.93 electrons, and the two across it 1.94 each on average. These counts move charge from anions to cations, so they compare only between sites with like neighbours, and to about 0.03 electron. In our tests an imbalance of under 0.2 electron followed the gradient poorly.", "Where the asymmetry is near 1, Vzz's sign and axis say little."]}, "run_times": {"this_property": ["r²SCAN+rVV10 single point with electric field gradients (10 atoms, 100 k-points): 10 s on 16 vCPUs (Intel Xeon).", "r²SCAN+rVV10 single point (10 atoms, 100 k-points): 13 s on 16 vCPUs (Intel Xeon).", "Together these used 6.1 vCPU-minutes."]}}